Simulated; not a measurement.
{"film": "amorphous InGaZnO₄ (cooled at 3 K/ps)", "defect": "one H in an oxygen vacancy", "method": "Plane-wave PAW DFT in VASP 6.6.1, with the potentials In_d, Ga_d_GW, Zn, O and H, at 450 eV, in a periodic amorphous cell of about 72 metal atoms, made self-consistent at the one k-point (¼, ¼, ¼). Each run begins with a rough one in PBEsol, which in a charged cell gives a BRMIX warning, as it starts from neutral atoms. Every run is a single point at a structure that r²SCAN relaxed in our DFT code, in a cell that a learned potential had quenched. A defect's structure is a minimum from a search about one site. It needn't be the lowest there, nor its charge the stable one. The cell has one defect for about 100 O, and a uniform background cancels any charge. Its O are matched to the perfect film's by the least movement, which also names any vacant site, and a distance from the defect is from the nearest of that site and its H. r²SCAN and LAK are meta-GGAs, and HSE06 is a screened hybrid. A quadrupole coupling, as NMR sees it, is C_Q = eQV_zz/h, where V_zz is the largest principal value in size of the electric field gradient at the nucleus, with the atoms at rest and no spin. η is that tensor's asymmetry, from 0 to 1, and near 1 the sign of C_Q means little. Q is 2.85783 for ²H, −25.58 for ¹⁷O, 772 for ¹¹⁵In, 107 for ⁷¹Ga and 122 for ⁶⁷Zn, in mb (Pyykkö, Mol. Phys. 116, 1328, 2018), the last good to 8%. The cores are frozen, so their polarisation is left out. The atoms described are any H, any hydroxyl's O, the nearest metal to any H on metal and, where electrons are trapped, the nearby metal or pair of metals whose spheres gain most s electrons in r²SCAN. Beside an H, those must also match the metals that hold the electrons in our DFT code. If that leaves no O or no metal, the most changed one is added, which is that within 4 Å whose 1s level the defect moves most, up or down. In, Ga and Zn count as bonded to O within 2.65, 2.35 and 2.5 Å, and to H within 2.45, 2.2 and 2.25, and H to O within 1.3.", "film's_making": "The film is modelled by 8 cubic, periodic and stoichiometric cells of 168 atoms, with no surface and no hydrogen of their own. A learned potential cooled each from a melt, at 3 K/ps from 1,900 to 700 K, at no pressure. r²SCAN relaxed the cells to zero pressure, though a cube keeps a shear stress of about 1 GPa, and aged them: it put a vacancy (neutral, and +2) or a proton at each O, or a hydride beside each metal atom, relaxed, undid that and relaxed again, and kept any form that was over 0.04 eV lower with no O–O or metal–metal bond. A wider search can still find lower ones. A sputtered or ALD film isn't made so, and its structure may differ.", "known_errors": "Against PySCF's r²SCAN with all electrons in 11 small molecules, the gradients at In, Ga and Zn were on average 10 to 12% too small with the usual potentials, and 2 to 4% with semicore ones, which free the next s and p shells. With either they were about 4% too small at O, and 3% too large at H. In four cells of amorphous InGaZnO₄, semicore potentials raised In's by 10%, Ga's by 9% and Zn's by 4%. No value here is corrected for that. In five defects' cells with the usual potentials, a cutoff of 600 eV or four k-points moved an element's in r²SCAN by under 1% on average. No larger cell was tried, and no second code has repeated a film.", "lab_check": "Against seven measured couplings of Zn, Ga and O in crystalline oxides and hydroxides, r²SCAN's median miss was 20%, which misses our bar of 15%, LAK's 20% and HSE06's 18%. r²SCAN's were 20 to 26% too small at three Ga, 43% at the one Zn, and up to 17% too large at three O. With semicore potentials, which we tried afterwards, its median miss was 18%. We found none at In or H, or in a film.", "series": "Quadrupole couplings: single H atoms in oxygen vacancies in amorphous InGaZnO₄ (cooled at 3 K/ps)", "cell": {"name": "cell 5, site 112", "atoms_with_no_defect": "In24 Ga24 Zn24 O96", "side_Å": 12.88, "film's_density_g/cm³": 5.88}, "charge": "+1", "hydrogen_is": "H on metal", "metals_about_the_vacant_site_in_the_perfect_film": "In2GaZn", "atoms_within_4_Å_of_the_defect_or_described_below,_by_their_numbers_in_this_cell,_xyz_in_Å": "the vacant site: 0.22 0.68 -0.20; H 167: 0.00 0.00 0.00; Zn 62: 1.48 -1.01 0.23; In 2: -1.61 0.57 0.82; Ga 41: 0.78 1.38 -2.22; O 80: -1.18 2.63 0.36; O 104: 2.10 -0.06 -1.73; O 112: 1.47 2.77 -1.11; O 94: 0.71 -1.97 1.80; In 1: 0.71 3.15 0.99; O 97: 0.80 -2.49 -1.09; O 85: -0.43 0.92 2.77; O 165: -0.18 -0.21 -3.03; O 117: -0.95 2.43 -2.52; O 130: 2.15 2.07 1.90; Ga 38: 1.13 -1.46 -2.61; O 95: -3.13 0.73 -0.64; O 90: -2.50 -2.25 -0.59; Ga 30: -0.94 -3.15 -0.93; O 143: -2.61 -0.98 1.98; In 6: -0.67 -1.28 3.22; Ga 34: -2.70 1.98 -1.88; O 141: 3.27 -1.38 0.80; Ga 31: 1.33 1.28 3.34; In 3: -0.26 4.26 -1.70", "about_this_form": ["The film doesn't go back once this defect is undone, so its changes include a lasting rearrangement."], "nuclei": [{"nucleus": "²H of atom 167", "is": "an H on metal", "neighbours_(and_how_many_O_each_metal_has)": "Zn at 1.81 Å (4 O), In at 1.89 Å (5 O); nearest O at 2.72 and 2.76 Å", "C_Q_MHz": {"r²SCAN": 0.054, "LAK": 0.055, "HSE06": 0.056}, "η": {"r²SCAN": 0.21, "LAK": 0.22, "HSE06": 0.21}}, {"nucleus": "¹⁷O of atom 141", "is": "the most changed O within 4 Å", "neighbours_(and_how_many_O_each_metal_has)": "Zn at 1.91 Å (4 O), Zn at 1.93 Å (5 O), In at 2.10 Å (5 O)", "from_the_defect_Å": 3.64, "in_the_perfect_film": "Zn at 2.00 Å (5 O), Zn at 2.02 Å (5 O), Zn at 2.05 Å (4 O), In at 2.18 Å (5 O)", "moved_from_there_Å": 0.23, "in_the_perfect_film_in_r²SCAN": {"C_Q_MHz": 2.56, "η": 0.51}, "C_Q_MHz": {"r²SCAN": 3.59, "LAK": 3.2, "HSE06": 3.86}, "η": {"r²SCAN": 0.95, "LAK": 0.99, "HSE06": 0.95}}, {"nucleus": "⁶⁷Zn of atom 62", "is": "the nearest metal to an H on metal", "neighbours": "O at 1.91, 1.99, 2.09 and 2.26 Å; H at 1.81 Å; nearest metal Zn at 2.81 Å", "from_the_defect_Å": 1.81, "in_the_perfect_film": "O at 1.96, 2.02, 2.03, 2.10 and 2.30 Å; nearest metal Zn at 2.76 Å", "moved_from_there_Å": 0.24, "in_the_perfect_film_in_r²SCAN": {"C_Q_MHz": -20.1, "η": 0.99}, "C_Q_MHz": {"r²SCAN": 22.2, "LAK": 22.7, "HSE06": 22.9}, "η": {"r²SCAN": 0.54, "LAK": 0.54, "HSE06": 0.55}}], "other_atoms_within_4_Å": {"columns": "the atom (and its neighbours), its distance from the defect in Å, C_Q in MHz in the perfect film in r²SCAN, the same here in r²SCAN, LAK and HSE06, and η here in r²SCAN", "rows": ["In 2 (5 O and 1 H, was 6 O) 1.89 145 116 114 122 0.56", "Ga 41 (5 O, was 6 O) 2.21 -7.5 -13.6 -13.7 -14.1 0.81", "O 80 (In2Ga, was In2GaZn) 2.46 -2.66 -3.21 -3.00 -3.39 0.83", "O 104 (Ga2Zn2) 2.54 3.42 2.73 2.63 2.84 0.41", "O 112 (In3Ga) 2.60 -2.22 3.35 3.16 3.53 0.97", "O 94 (In2Zn2) 2.76 3.20 3.74 3.47 3.93 0.14", "In 1 (5 O) 2.79 193 -310 -307 -328 0.23", "O 97 (Ga2Zn2) 2.83 3.47 2.98 2.92 3.04 0.57", "O 85 (In2GaZn) 2.95 -3.53 3.42 3.20 3.61 0.80", "O 165 (Ga3) 3.00 3.41 3.58 3.31 3.62 0.34", "O 117 (In2Ga2, was InGa2) 3.13 3.42 2.65 2.53 2.72 0.64", "O 130 (InGaZn) 3.17 5.22 4.99 4.57 5.25 0.34", "Ga 38 (4 O) 3.20 -20.1 22.1 22.1 23.0 0.96", "O 95 (InGaZn) 3.28 5.03 4.76 4.40 4.97 0.29", "O 90 (Ga2Zn) 3.41 -4.96 -5.09 -4.84 -5.25 0.68", "Ga 30 (4 O) 3.42 -10.3 11.8 11.7 12.3 0.83", "O 143 (In3Ga) 3.42 -2.76 -2.63 -2.49 -2.76 0.55", "In 6 (6 O, was 5 O) 3.53 388 353 349 372 0.65", "Ga 34 (4 O) 3.61 18.6 21.5 21.4 22.2 0.45", "Ga 31 (4 O) 3.76 -15.8 -15.4 -15.4 -15.9 0.73", "In 3 (5 O) 3.92 185 143 141 151 0.84"]}, "run_times": ["r²SCAN ground state, with core levels and field gradients, in VASP, 2 runs (168 atoms): 576 to 863 s each on 16 vCPUs (AMD EPYC, Intel Xeon).", "LAK ground state, with core levels and field gradients, in VASP (168 atoms): 930 s on 16 vCPUs (AMD EPYC).", "HSE06 ground state, with core levels and field gradients, in VASP (168 atoms): 3,731 s on 16 vCPUs (AMD EPYC)."]}